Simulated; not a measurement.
{"formula": "ScCmSe3", "space_group": "Cmcm", "property": "refractive index and optical absorption", "method": {"name": "r²SCAN by independent particles, moved to HSE06's gap, without excitons, local fields, phonons or spin–orbit coupling", "program": "dft", "known_error": "We have no test on magnets, and in our tests on 54 other crystals with direct gaps over 1.2 eV, it missed the refractive index measured below the gap by 3% on average."}, "notes": ["In a magnet one shift for all transitions is crude, and those within an ion's own shell, which colour many such crystals, are missing. If p, d or f levels of Cm form a band edge, spin–orbit coupling mixes them, which can brighten a weak or forbidden transition, though not one that parity forbids, and can shrink the spread between polarisations. r²SCAN misplaces the f levels of Cm, so the transitions from or to them are unreliable.", "Spin–orbit coupling, which is left out, narrows the band gap by an estimated 0.09 eV, and may move the onsets by as much.", "The onsets share the error of HSE06's gap. We have no test on such magnets, and in our tests on four magnetic dioxides of actinides HSE06 missed the measured gap by 0.3 eV on average.", "The remaining notes are on the crystal's structure and ground state.", "Nearly all the compounds of Cm from which the hull is built are copies of like elements' compounds, so a missing competing phase is likelier than usual.", "r²SCAN can choose the wrong magnetic order, or give one to a crystal that really has none."], "caution": "Some of these results are doubtful; see the notes after them.", "values": {"refractive_index_at_long_wavelengths": 2.96, "electronic_permittivity": 8.77, "refractive_index_at_589_nm": 3.42, "refractive_index_at_589_nm_by_polarisation": {"along a": 3.44, "along b": 3.42, "along c": 3.4}, "birefringence_at_long_wavelengths": 0.094, "birefringence_at_589_nm": 0.035, "abbe_number": null, "onset_of_direct_absorption_at_1_per_μm_eV": 1.8, "onset_above_band_gap_eV": 0.87, "onset_of_direct_absorption_at_10_per_μm_eV": 2.59, "direct_absorption_at_589_nm_per_μm": 4.6, "efficiency_of_an_ideal_solar_cell_0.5_μm_thick_by_direct_absorption_percent": 12.5}, "structure": {"cell": {"a": 3.929, "b": 12.731, "c": 9.706}, "sites": [["Sc", "4a", 0, 0, 0], ["Cm", "4c", 0, 0.2525, 0.25], ["Se", "4c", 0, 0.9184, 0.25], ["Se", "8f", 0, 0.3587, 0.5598]], "relaxed_in": "r²SCAN", "starting_structure": "a guess, made by putting other elements into another crystal's structure, with its cell estimated from like compounds, by learned potentials and a fit to DFT's volumes"}, "ground_state": {"method": "r²SCAN", "program": "dft", "energy_above_hull_meV_per_atom": 0, "magnetic_order": "antiferromagnetic", "kind_of_order_is_decided_in_this_method": false}, "notes_on_the_results": {"notes": ["Every transition is moved up by 0.37 eV, which makes the least direct gap 0.93 eV, as in HSE06. That is also its band gap.", "The transition across r²SCAN's least direct gap is forbidden or nearly so: its Kane energy 2|p|²/m is under 0.01 eV. The first transition at that point whose mean Kane energy is 1 eV or more lies 0.88 eV higher.", "Direct absorption that is under 1 per μm, but can still matter in a thick piece, begins at the least direct gap of 0.93 eV.", "Some polarisation reaches 1 per μm at 1.79 eV, and at 1.98 eV all of them do, a spread of 0.20 eV. By axis, it is first reached at 1.79 eV along a, 1.79 eV along b and 1.98 eV along c.", "Up to 8 eV, the mean ε₂, smoothed by 0.1 eV, has a peak of 11 at 3.6 eV.", "Light of 589 nm lies above the direct gap, so the index there is the real part of a complex one, which we haven't tested and which can change fast with the wavelength. The mean index rises by 0.2221 from 656 to 486 nm, for an Abbe number of 10.9, which doesn't count, since the crystal absorbs at or near those wavelengths.", "Sunlight (AM1.5G) offers 51.8 mA/cm² above the band gap of 0.93 eV, of which a film 500 nm thick on a mirror, with no reflection at its front, absorbs 22.0. With only the radiative loss of a perfect absorber with that gap, a film's efficiency would be 12.5%.", "The remaining notes are on the crystal's structure and ground state.", "The magnetic order is undecided, since the lowest states are too close to rank with confidence.", "The gap depends on the order: in r²SCAN and on the same k-points, another state, with a net moment of 7.0 μB per formula unit, has a gap that is 0.09 eV narrower.", "The ground state's band edges weren't searched for again with spin–orbit coupling, so its gap with that may be too wide.", "At its size, the gap in r²SCAN is typically 20 to 40% too narrow, by our tests, and can be under half the real one."]}, "run_times": {"this_property": ["HSE06 single point with band energies, 2 runs (20 atoms, 24 k-points, bands at 2 k-points, spin-polarised): 6.0 to 7.6 min each on 32 vCPUs (Intel Xeon).", "PBEsol+U single point, 2 runs (20 atoms, 6 k-points, spin-polarised): 27 to 45 s each on 4 vCPUs (Intel Xeon).", "PBEsol+U search for the lowest filling of the orbitals (20 atoms, 6 k-points, spin-polarised, light settings): 25 s on 4 vCPUs (Intel Xeon).", "r²SCAN single point with independent-particle optics, 2 runs (20 atoms, 80 k-points, spin-polarised): 1.8 min (1 k-point for the optics, 98 empty bands) and 95 min (157 empty bands, k·p interpolation between the k-points) on 16 vCPUs (Intel Xeon).", "Together these used 33 vCPU-hours."]}}